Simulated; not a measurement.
{"formula": "C4H8Br4O2Sn", "space_group": "Pbcn", "property": "refractive index and optical absorption", "method": {"name": "r²SCAN+rVV10 by independent particles, moved to HSE06's gap, without excitons, local fields, phonons or spin–orbit coupling", "program": "dft", "known_error": "In our tests on 54 crystals with direct gaps over 1.2 eV, it missed the refractive index measured below the gap by 3% on average, while Abbe numbers were about a quarter too high, and absorption near the edge was often only half the measured."}, "notes": ["Local fields would lower the index and the absorption most for light polarised perpendicular to its chains.", "The onsets share the error of HSE06's gap. In our tests on 150 semiconductors to which it gave 1 to 4 eV, HSE06 missed the measured gap by 0.3 eV on average, and was up to about 1 eV too narrow in ionic ones.", "The remaining notes are on the crystal's structure and ground state.", "The gap in r²SCAN+rVV10 is typically 20 to 30% too narrow, by our tests."], "caution": "Some of these results are doubtful; see the notes after them.", "structure": {"cell": {"a": 8.709, "b": 11.193, "c": 11.068}, "sites": [["Sn", "4c", 0, 0.2138, 0.25], ["H", "8d", 0.0212, 0.1223, 0.6244], ["H", "8d", 0.1487, 0.0477, 0.8237], ["H", "8d", 0.1921, 0.1528, 0.0203], ["H", "8d", 0.22, 0.0044, 0.5332], ["C", "8d", 0.0612, 0.0506, 0.8939], ["C", "8d", 0.1362, 0.0661, 0.0153], ["O", "8d", 0.0201, 0.0622, 0.1093], ["Br", "8d", 0.0155, 0.3608, 0.0768], ["Br", "8d", 0.213, 0.3234, 0.7714]], "relaxed_in": "r²SCAN+rVV10", "starting_structure": "a measured one from the Crystallography Open Database"}, "values": {"refractive_index_at_long_wavelengths": 1.82, "electronic_permittivity": 3.31, "refractive_index_at_589_nm": 1.87, "refractive_index_at_589_nm_by_polarisation": {"along a": 1.92, "along b": 1.83, "along c": 1.86}, "birefringence_at_long_wavelengths": 0.074, "birefringence_at_589_nm": 0.085, "abbe_number": 20, "onset_of_direct_absorption_at_1_per_μm_eV": 3.39, "onset_above_band_gap_eV": 0.15, "onset_of_direct_absorption_at_10_per_μm_eV": 3.9, "direct_absorption_at_589_nm_per_μm": 0, "efficiency_of_an_ideal_solar_cell_0.5_μm_thick_by_direct_absorption_percent": 1.8}, "ground_state": {"method": "r²SCAN+rVV10", "program": "dft", "energy_above_hull_meV_per_atom": 145, "magnetic_order": "none"}, "notes_on_the_results": {"notes": ["Every transition is moved up by 0.75 eV, which makes the least direct gap 3.25 eV, as in HSE06. That is also its band gap, to within 0.02 eV.", "The transition across r²SCAN+rVV10's least direct gap, at Γ, is weak: its Kane energy 2|p|²/m is 0.03 eV, as a mean over polarisations (0.00 along a, 0.08 along b and 0.00 along c). The first transition at that point whose mean Kane energy is 1 eV or more lies 0.96 eV higher.", "Some polarisation reaches 1 per μm at 3.36 eV, and at 3.53 eV all of them do, a spread of 0.17 eV. By axis, it is first reached at 3.40 eV along a, 3.53 eV along b and 3.36 eV along c.", "Up to 10 eV, the mean ε₂, smoothed by 0.1 eV, has peaks of 1.5 at 4.3 eV and 4.0 at 8.4 eV.", "Spin–orbit coupling, which is left out, narrows the least direct gap by 0.06 eV, and may move the onsets by as much."]}, "run_times": {"this_property": ["HSE06 single point with band energies (76 atoms, 4 k-points, bands at 4 k-points): 39 s on 32 vCPUs (AMD EPYC).", "r²SCAN+rVV10 single point with independent-particle optics (76 atoms, 16 k-points, 384 bands, k·p interpolation between the k-points): 96 s on 16 vCPUs (AMD EPYC).", "r²SCAN+rVV10 single point with independent-particle optics (76 atoms, 16 k-points, 1 k-point for the optics, 107 empty bands): 43 s on 16 vCPUs (AMD EPYC).", "Together these used 58 vCPU-minutes."]}}